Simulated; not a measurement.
{"formula": "LuCrO3", "space_group": "Pnma", "property": "effective masses", "method": {"name": "r²SCAN+U without spin–orbit coupling or phonons, as the bare bands' conductivity masses, averaged over each edge's carriers at 300 K", "program": "The DFT code and BoltzTraP2 26.3.1"}, "notes": ["A carrier's mass is the harmonic mean over directions.", "The distance to the next band is the least at one k-point, among the states within 0.1 eV of the edge.", "r²SCAN puts lutetium's filled 4f level too high, so it may form the valence top here or mix into it, where a real crystal's doesn't.", "The moments are held in their order, which a real crystal may have lost at 300 K. Another order, even of nearly the same energy, can halve or double a heavy mass.", "These masses can depend strongly on the U, and with the same U two codes differed by a quarter in one of our tests. Real carriers in such a crystal may hop as small polarons, which are left out.", "Coordinates of k are in the reciprocal axes of the conventional cell.", "The remaining notes are on the crystal's structure and ground state.", "In our tests on oxides, the gap in r²SCAN with a U missed measured ones by 0.5 eV on average, and was about as often too wide as too narrow.", "r²SCAN+U can choose the wrong magnetic order, or give one to a crystal that really has none."], "caution": "Some of these results are doubtful; see the notes after them.", "structure": {"cell": {"a": 5.502, "b": 7.485, "c": 5.167}, "sites": [["Lu", "4c", 0.0716, 0.25, 0.479], ["Cr", "4a", 0, 0, 0], ["O", "4c", 0.4566, 0.25, 0.6185], ["O", "8d", 0.1952, 0.5597, 0.6893]], "relaxed_in": "r²SCAN+U (U = 1 eV on Cr)", "starting_structure": "a calculated one from the Materials Project"}, "values": {"electron_mass_mₑ": 1.4, "electron_masses_by_direction_mₑ": {"along a": 1.4, "along b": 1.4, "along c": 1.4}, "electron_density_of_states_mass_mₑ": 4.4, "effective_density_of_conduction_states_at_300_K_per_cm3": 2.3e+20, "conduction_bottom_at": "Γ", "distance_to_the_next_conduction_band_of_its_spin_eV": 0.0, "hole_mass_mₑ": 4.2, "hole_masses_by_direction_mₑ": {"along a": 4.0, "along b": 4.2, "along c": 4.4}, "hole_density_of_states_mass_mₑ": 10, "effective_density_of_valence_states_at_300_K_per_cm3": 7.9e+20, "valence_top_at": "zone-boundary point k = (0.5, 0, 0.5)", "distance_to_the_next_valence_band_of_its_spin_eV": 0.0}, "ground_state": {"method": "r²SCAN+U", "program": "dft", "energy_above_hull_meV_per_atom": 0, "magnetic_order": "antiferromagnetic"}, "notes_on_the_results": {"notes": ["Two bands of one spin meet at the valence top."], "on_the_method": {"known_error": "We have no test on magnets or on bands as narrow as its holes', whose masses depend strongly on the functional and the U, and whose real carriers often hop as small polarons."}}, "run_times": {"this_property": ["r²SCAN+U single point with band energies, 7 runs (20 atoms, 200 k-points, spin-polarised): from 25 s (bands at 35 k-points) to 78 s (bands at 320 k-points) on 16 vCPUs (AMD EPYC), summing to 5.2 min.", "BoltzTraP2, band interpolation and Boltzmann transport (20 atoms, 18 bands, 634 irreducible k-points): 43 s on 4 vCPUs (AMD EPYC).", "Together these used 86 vCPU-minutes."]}}